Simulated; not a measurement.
{"formula": "Rh6Sn4B", "space_group": "P6_3/mmc", "property": "relaxed structure and formation energy", "method": {"name": "r²SCAN", "program": "dft", "known_error": "On alloys and other crystals with few anions or none in our tests, it missed measured formation enthalpies by 0.05 eV per atom and volumes by 1.5% on average. Its competing phases and elements may have used one too. Put on one zero, their energies agreed within 0.13 meV per atom in nine of ten, but about one magnetic run in fifty ended in another state."}, "notes": ["A learned potential took the relaxation's first steps, and DFT finished it. No distortion of lower symmetry was looked for, except any that an order of spins or orbitals brings, so the crystal may be unstable against one.", "The values with spin–orbit coupling rest on a further run, with no atom moved. All the others leave it out.", "The hull is built from a list of measured and predicted phases of these elements, in the same method. Most of those were relaxed by a learned potential and then loosely by DFT, which in a few left the potential's cell as it was.", "In our tests the cohesive energies of 22 transition metals missed by 0.4 eV per atom on average, and a compound carries its elements' errors in proportion.", "The states at the Fermi level are averaged over about 0.1 eV.", "A label such as Sn1 counts that element's sites, in the structure's order.", "Our list of phases has no other structure of this formula, so none was compared.", "r²SCAN puts grey tin, the reference for Sn, about 0.1 eV per atom too far below white tin, the metal (against the real difference in Mehl et al., arXiv:2010.07168). So a metal's formation energy can be about 0.1 eV too high for each Sn atom, as our fit to measured intermetallics also finds, with a wide scatter. That changes its energy above the hull only where elemental Sn is a competing phase."], "values": {"formation_energy_eV_per_atom": -0.507, "energy_above_hull_meV_per_atom": 0, "cohesive_energy_eV_per_atom": 5.22, "band_gap_eV": 0.0, "states_at_fermi_level_per_eV_per_atom": 0.22, "unenhanced_sommerfeld_coefficient_mJ_per_K2_per_mol_of_atoms": 0.51, "density_g_per_cm3": 9.76, "volume_Å3_per_atom": 17.06, "magnetic_order": "none", "formation_energy_with_spin_orbit_eV_per_atom": -0.501, "band_gap_with_spin_orbit_eV": 0.0, "states_at_fermi_level_with_spin_orbit_per_eV_per_atom": 0.22, "dimensions_of_bonding": 3, "is_polar": false, "nearest_neighbours_Å": {"Rh–B": 2.08, "Rh–Sn": 2.69}, "neighbours": {"Rh": "1 B at 2.08 Å, 5 Sn at 2.69 to 2.83 Å and 6 Rh (2 at 2.79, 2 at 2.83 and 2 at 3.05 Å)", "Sn1": "6 Rh at 2.70 Å and 3 Sn at 3.24 Å", "Sn2": "6 Rh at 2.69 Å and 3 Sn at 3.24 Å", "Sn3": "9 Rh (6 at 2.82 and 3 at 2.83 Å)", "B": "6 Rh at 2.08 Å [BRh₆ octahedron, angles 86 to 94°]"}, "lowest_mixture_of_other_formulas": [{"formula": "RhSn", "space_group": "Pnma", "share_of_atoms": 0.545, "formation_energy_eV_per_atom": -0.488, "structure_is_by_analogy": true}, {"formula": "Rh3SnB", "space_group": "P4/mbm", "share_of_atoms": 0.455, "formation_energy_eV_per_atom": -0.452, "structure_is_from": "OQMD"}], "energy_above_that_mixture_meV_per_atom": -36}, "measured": ["Measured at an unlisted temperature: a = 5.600 Å and c = 13.675 Å (Klünter and Jung, Zeitschrift für anorganische und allgemeine Chemie, 1996; COD 1511321). The relaxed volume is 1.1% larger. In the measured cell, the relaxed fractional coordinates put every atom within 0.03 Å of its measured place.", "Measured: volume 16.88 Å³/atom (diffraction)."], "structure": {"cell": {"a": 5.614, "c": 13.752}, "sites": [["Rh", "12k", 0.1679, 0.3358, 0.0936], ["Sn", "2b", 0, 0, 0.25], ["Sn", "2c", "1/3", "2/3", 0.25], ["Sn", "4f", "1/3", "2/3", 0.5759], ["B", "2a", 0, 0, 0]], "relaxed_in": "r²SCAN", "before_relaxation": {"source": "a measured one from the Crystallography Open Database", "space_group": "P6_3/mmc", "cell": {"a": 5.6, "c": 13.675}, "sites": [["Rh", "12k", 0.1684, 0.3368, 0.0937], ["Sn", "2b", 0, 0, 0.25], ["Sn", "2c", "1/3", "2/3", 0.25], ["Sn", "4f", "1/3", "2/3", 0.5775], ["B", "2a", 0, 0, 0]]}}, "notes_on_the_results": {"notes": ["The formation energy is relative to fcc Rh, grey Sn and α-rhombohedral B.", "The RhSn in the mixture lies 27 meV per atom below a measured form, which is in space group P2_13 (COD 1538742).", "The relaxed crystal is itself among the listed phases, one from the Materials Project, and the Materials Project or the COD lists a sample in its space group.", "No lower state came from starting with parallel spins."]}, "run_times": {"relaxation_and_ground_state": ["r²SCAN single point, 2 runs (22 atoms): 15 s (147 k-points, light settings) and 25 s (32 k-points, spin-polarised) on 4 vCPUs (AMD EPYC).", "r²SCAN single point, 3 runs (22 atoms): from 13 s to 16 s (both of those: 147 k-points, spin-polarised, light settings) on 16 vCPUs (AMD EPYC), summing to 44 s.", "r²SCAN relaxation (22 atoms, 147 k-points, 4 steps): 26 s on 16 vCPUs (Intel Xeon).", "r²SCAN single point with band energies (22 atoms, 147 k-points, bands at 71 k-points): 20 s on 16 vCPUs (AMD EPYC).", "r²SCAN single point with density of states (22 atoms, 75 k-points, 600-point k-mesh for the density of states): 16 s on 16 vCPUs (AMD EPYC).", "r²SCAN+SOC single point with density of states (22 atoms, 75 k-points, 600-point k-mesh for the density of states): 49 s on 16 vCPUs (AMD EPYC).", "Together these used 44 vCPU-minutes."]}}